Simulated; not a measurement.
{"formula": "CaNi(SO4)2", "space_group": "C2/m", "property": "Raman spectrum", "method": {"name": "harmonic modes at Γ, from force constants by displacements in r²SCAN+U, and Raman tensors by perturbation theory in PBEsol, with Placzek's formula for a powder's areas at 532 nm and 300 K, off resonance", "program": "The DFT code, with our own scripts for the modes, their symmetries and their areas", "known_error": "In our tests on 11 magnets with a gap, ten of them with a U, half of 62 measured Raman lines were met within 1.2%, and nine in ten within 3.8%."}, "notes": ["Strongest means of largest area. Widths aren't calculated, and a narrow line may stand taller.", "At third order the DFT code takes a magnet only in a GGA without a U, whose gap is usually far too narrow, and the response may then be several times too large. So the lines' areas, the permittivity and any longitudinal frequency are unsettled, and nothing that rests on them counts as a value.", "Only a few kinds of bond are examined in naming a mode's motion, so it may also stretch others.", "The magnetic order has less symmetry than the atoms, and the modes are averaged over its domains, so any splitting that it causes is left out.", "Scattering by magnons is left out.", "Wavevectors q are in the reciprocal axes of the conventional cell.", "The remaining notes are on the crystal's structure and ground state.", "In our tests on oxides of divalent Mn or Ni, the gap in r²SCAN with a U was mostly too narrow, by up to 1.8 eV.", "r²SCAN+U can choose the wrong magnetic order, or give one to a crystal that really has none."], "caution": "Some of these results are doubtful; see the notes after them.", "structure": {"cell": {"a": 7.978, "b": 5.217, "c": 6.996, "beta": 92.4}, "sites": [["Ca", "2a", 0, 0, 0], ["Ni", "2c", 0, 0, 0.5], ["S", "4i", 0.3636, 0, 0.7251], ["O", "4i", 0.248, 0, 0.5589], ["O", "4i", 0.2827, 0, 0.91], ["O", "8j", 0.0272, 0.2667, 0.2799]], "relaxed_in": "r²SCAN+U (U = 2.4 eV on Ni)", "starting_structure": "a calculated one from the Alexandria database"}, "values": {"lines_allowed_by_symmetry": 15, "strongest_line_cm-1": null, "strongest_line_percent_of_area": null, "strongest_line_efficiency_1e-9_per_cm_per_sr": null, "total_efficiency_1e-9_per_cm_per_sr": null, "lines": [{"frequency_cm-1": 138, "symmetry": "Bg", "area_percent_of_strongest": null, "kinetic_energy_and_motion": "O 100%; turns SO₄ groups"}, {"frequency_cm-1": 141, "symmetry": "Ag", "area_percent_of_strongest": null, "kinetic_energy_and_motion": "O 77%, S 23%; shifts SO₄ groups"}, {"frequency_cm-1": 171, "symmetry": "Ag", "area_percent_of_strongest": null, "kinetic_energy_and_motion": "O 67%, S 33%; shifts SO₄ groups"}, {"frequency_cm-1": 190, "symmetry": "Bg", "area_percent_of_strongest": null, "kinetic_energy_and_motion": "O 72%, S 28%; shifts SO₄ groups"}, {"frequency_cm-1": 264, "symmetry": "Bg", "area_percent_of_strongest": null, "kinetic_energy_and_motion": "O 98%; turns SO₄ groups"}, {"frequency_cm-1": 306, "symmetry": "Ag", "area_percent_of_strongest": null, "kinetic_energy_and_motion": "O 85%, S 15%; turns SO₄ groups"}, {"frequency_cm-1": 442, "symmetry": "Ag", "area_percent_of_strongest": null, "kinetic_energy_and_motion": "O 100%; bends SO₄ groups"}, {"frequency_cm-1": 493, "symmetry": "Bg", "area_percent_of_strongest": null, "kinetic_energy_and_motion": "O 100%; bends SO₄ groups"}, {"frequency_cm-1": 594, "symmetry": "Bg", "area_percent_of_strongest": null, "kinetic_energy_and_motion": "O 73%, S 27%; bends SO₄ groups"}, {"frequency_cm-1": 595, "symmetry": "Ag", "area_percent_of_strongest": null, "kinetic_energy_and_motion": "O 75%, S 25%; bends SO₄ groups"}, {"frequency_cm-1": 682, "symmetry": "Ag", "area_percent_of_strongest": null, "kinetic_energy_and_motion": "O 84%, S 16%; bends SO₄ groups"}, {"frequency_cm-1": 997, "symmetry": "Ag", "area_percent_of_strongest": null, "kinetic_energy_and_motion": "O 93%; stretches S–O"}, {"frequency_cm-1": 1018, "symmetry": "Bg", "area_percent_of_strongest": null, "kinetic_energy_and_motion": "O 57%, S 43%; stretches S–O antisymmetrically"}, {"frequency_cm-1": 1118, "symmetry": "Ag", "area_percent_of_strongest": null, "kinetic_energy_and_motion": "O 63%, S 37%; stretches S–O antisymmetrically"}, {"frequency_cm-1": 1256, "symmetry": "Ag", "area_percent_of_strongest": null, "kinetic_energy_and_motion": "O 56%, S 44%; stretches S–O antisymmetrically"}], "optical_modes_by_where_symmetry_allows_them": {"Raman": "9Ag + 6Bg", "infrared": "7Au + 11Bu"}, "mean_electronic_permittivity_in_PBEsol": null}, "ground_state": {"method": "r²SCAN+U", "program": "dft", "energy_above_hull_meV_per_atom": 15, "magnetic_order": "antiferromagnetic"}, "notes_on_the_results": {"notes": ["By the unsettled areas, the line of largest area, at 1256 cm⁻¹ and of symmetry Ag, has an efficiency of 82.3 × 10⁻⁹ per cm and steradian, and 19% of the area of all the lines. Together, they have 427 × 10⁻⁹ per cm and steradian.", "The line at 997 cm⁻¹ is 89% as strong as the strongest, so a small error could make them change places.", "In the vibration at 1256 cm⁻¹, with the largest move of an atom taken as 0.1 Å, the first-order changes of length include −0.13 to +0.17 Å for S–O (1.45 to 1.50 Å long, and changing most at 1.45), −0.08 to −0.01 Å for Ni–O (2.00 to 2.09 Å long, and changing most at 2.00) and +0.01 to +0.05 Å for Ca–O (2.37 to 2.40 Å long, and changing most at 2.37).", "For the three strongest lines by the unsettled areas, the sites with at least 15% of the kinetic energy are: S (44%), O1 (36%) and O2 (19%) in the Ag line at 1256 cm⁻¹; O3 (74%) in the Ag line at 997 cm⁻¹; S (37%), O2 (35%) and O1 (23%) in the Ag line at 1118 cm⁻¹. An element's sites are numbered in the structure's order.", "With a least direct gap of only 1.44 eV in PBEsol, the Raman strengths are rough, and in our test a gap of 1.2 eV gave ZnO the wrong strongest line. They grow fast as a gap narrows, so any error in the gap shows in them, and a laser of 2.33 eV that is near the real gap, or above it, gives other strengths, by resonance.", "The lowest frequency is too near zero to tell whether the crystal would distort, since for such a vibration a real one under 60 cm⁻¹ can't be told from an imaginary one.", "An imaginary mode, Au at 27i cm⁻¹, isn't Raman-active, and so isn't among the lines.", "Its harmonic spectrum, by frozen waves, has a mode of 64i cm⁻¹ at q = (0, 0, 1/2), so the crystal may distort at 0 K, and all of this is for the undistorted structure."]}, "run_times": {"this_property": ["r²SCAN+U finite-difference Γ-point phonons with their ground state (24 atoms, 32 k-points, spin-polarised): 4.6 min on 16 vCPUs (AMD EPYC).", "PBEsol single point (24 atoms, 32 k-points, spin-polarised): 35 s on 4 vCPUs (Intel Xeon).", "PBEsol single point (24 atoms, 144 k-points, spin-polarised): 23 s on 16 vCPUs (Intel Xeon).", "PBEsol DFPT Raman tensors and χ⁽²⁾ with their ground state (24 atoms, 60 k-points, 96-point k-mesh for the field's response in a reduced basis, spin-polarised): 44 min on 16 vCPUs (Intel Xeon).", "PBEsol single point with band energies, 2 runs (24 atoms, 144 k-points, spin-polarised): 24 s (bands at 52 k-points) and 46 s (bands at 135 k-points) on 16 vCPUs (Intel Xeon).", "Together these used 14 vCPU-hours."]}}